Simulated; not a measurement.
{"film": "amorphous InGaZnO₄", "gas": "HBr", "bond": "Zn–O", "reaction": "Zn–O + HBr → Zn–Br + H–O", "method": "Plane-wave PAW DFT in VASP 6.6.1, at Γ, in fixed periodic cells with one molecule and no spin. The learned potential PET-MAD, with D3(BJ), proposed paths from each bond's roomiest sides, chose the bonds that DFT repeats, and chose the optimiser's steps. r²SCAN+rVV10 converged every minimum and saddle on its own forces at 400 eV, and relaxed down both sides of each saddle. Vibrations, and the energies that an outcome or a doubt quotes, are also at those settings. The other energies are single points at those structures, at 600 eV and with harder PAW datasets for most non-metals, in r²SCAN+rVV10, r²SCAN, rev-vdW-DF2 and PBE0-D3(BJ), of which the last three may prefer other structures. The top and the products were also tried as a triplet and with opposed spins, in r²SCAN+rVV10.", "cells": "The film is modelled by 6 periodic cells, with no surface, which were chosen from 8 for a low energy and a wide gap. First the learned potential PET-MAD-S 1.6 quenched them from the melt at a median of about 60 K/ps, with springs to keep hot anions from pairing. r²SCAN, in an earlier build of our DFT code, then aged each by keeping whichever of over 100 local disturbances lowered it, and r²SCAN+rVV10 relaxed it to zero stress. This record uses 3 of them, with their atoms relaxed again in VASP.", "atoms_in_a_cell": {"Ga": 15, "In": 15, "O": 60, "Zn": 15}, "check_against_measurements": "These reactions missed our check against the literature, which is thin, and covers only H₂O and H₂ at Si–O, Ge–O, Si–Si and Si–N. With zero-point energies, r²SCAN+rVV10's lowest energies of reaction were 0.5 to 1.6 eV under four measured enthalpies, in silica, a sodium silicate and amorphous silicon, with one sign right. That mean error of 1.1 eV, or 530% of their size, misses both our first mark of 35% and the looser 0.3 eV that replaced it. Looking afterwards, we found each measured value between our lowest and typical ones, so these quickly made cells' most strained bonds are probably weaker than those that such measurements see. Only two of three measured orders were right, as H₂ came out harder to free from silicon than from its nitride. Two barriers met their mark of 25% on average, which says little: H₂'s release from silicon was 36% too high, and SiO₂'s typical barrier for H₂O matched a value that a model only extrapolates from the growth of cracks.", "known_errors": "In 14 such reactions of small molecules, all four functionals put the top too low against CCSD(T), by 0.16 to 0.23 eV on average (12 to 18%). So their agreement doesn't bound the error, and a rate may be 10³ to 10⁴ times too high at 25 °C, though tunnelling would raise the true one. Their energies of reaction were 0.03 to 0.05 eV off (4 to 8%). At 26 bonds in films, none of them a sulphide or selenide, our second DFT code agreed in r²SCAN+rVV10 to about 0.01 eV (1 to 2%). So did a 2×2×2 mesh, but for In₂O₃ and silicon's Si–Si, where it was 0.05 to 0.08 eV higher (3 to 13%). The search can miss the molecule's lowest pose near a bond, which leaves a barrier too low. The rest is by the learned potential. In a cell twice as wide, tops moved by 0.05 eV on average (3%) and products by 0.08 eV (13%), mostly down. The choice of random bonds leaves a typical value unsure by about 0.2 eV (11% of a top, and 27% of an energy of reaction), and a lowest value depends on these cells' few most strained bonds. The search is less sure in a film with a metal. In three of six such cases, twice the effort found a top or products 0.3 to 0.4 eV lower (about half the lowest values' mean size). It moved medians by up to 0.4 eV (45% of their mean size) for H₂O, and by up to 1.9 eV (160%) for HBr in Al₂O₃, so a large molecule's typical values in a dense film mean little.", "definitions": "The molecule H–Y splits across one of the film's bonds M–X, to give M–Y and X–H. Here M is Zn, X is O, and Y is the molecule's Br. At a metal, Y usually ends among several cations, of which M is only one and needn't be the nearest, so a film's different bonds can give much the same products. Energies over the free gas include the strain of making room in a cell of fixed volume, which a surface would spare, and which can outweigh the bonds' own energies in a dense film or for a large molecule. The molecule reacts alone, inside the film. A second molecule, a surface, a charge or a radical can lower the barrier greatly. Other reactions, as where H goes to an atom that isn't bonded to M, weren't searched, and may be easier or end lower. These products too may lie lower once they have moved further apart. The top is the path's highest saddle, and the barrier counts from the lowest minimum found before it, which is usually the intact molecule near the bond or bound to M. Its way through the film to that minimum isn't included, and may be the slower step. The potential also proposed other forms of the molecule and of the products near the path's two ends, and the ways between those and the path weren't followed. The energy of reaction is that of the products' lowest form found. Where the film relaxed lower once the gas was taken away, energies count from that. Rates are for one bond, by harmonic transition-state theory, with no tunnelling or back reaction. Only the molecule, M, X and X's own H vibrate, none more softly than 60 cm⁻¹. A prefactor goes with the barrier as given, and so holds the zero-point term. The rate at 1 bar is the rate once there times the chance that a molecule is there, in equilibrium with an ideal gas, and free energies have each gas at 1 bar. The film needn't last at these temperatures.", "search": "The cells have 167 such bonds. The potential searched 24 at random, and 24 more whose tops or products were their cell's lowest in a quicker look at the rest. At the random ones it found the molecule falling apart once it was put there at 16, products that didn't last at 4, the molecule splitting at another bond first at 3 and no path at 1. Those counts aren't DFT's.", "summary_eV": {"the lowest top over the free gas": {"note": "Of the 6 bonds studied, the molecule falls apart from a start with the bond already open at 3 and falls apart with no barrier once it's put there at 3. The lowest start from which it falls apart lies about 1.0 eV over the free gas, in r²SCAN+rVV10."}, "the barrier at the bond with the lowest top": {"note": "Of the 6 bonds studied, the molecule falls apart from a start with the bond already open at 3 and falls apart with no barrier once it's put there at 3."}, "the lowest energy of reaction": {"r²SCAN+rVV10": -0.96, "r²SCAN": -0.49, "rev-vdW-DF2": -0.65, "PBE0-D3(BJ)": -1.07, "note": "M and X stay bonded."}, "a typical top over the free gas": {"note": "Of the 3 typical bonds studied, the molecule falls apart from a start with the bond already open at 2 and falls apart with no barrier once it's put there at 1."}, "a typical barrier": {"note": "None is given at a metal, where it would mostly measure dragging a bound molecule from another cation to a crowded bond."}, "a typical energy of reaction": {"r²SCAN+rVV10": 1.0, "r²SCAN": 1.47, "rev-vdW-DF2": 1.37, "PBE0-D3(BJ)": 0.89, "note": "It's over 3 bonds. M and X stay bonded at 1 of them. A doubt at one of them: With the gas taken from the path's start, the film relaxes to a form 0.34 eV over its first, so energies over the bare film may be too high by as much. A doubt at one of them: With the gas taken from the path's start, the film relaxes to a form 1.16 eV over its first, so energies over the bare film may be too high by as much."}}, "methods_agree_on": {"the sign of the lowest energy of reaction": true, "the sign of a typical energy of reaction": true, "the order of their energies of reaction": true}, "bonds": [{"cell": 1, "atoms_M_and_X": [103, 73], "chosen_for": "being typical", "outcome": "With the bond already open, the molecule falls apart. It was let go from a structure that the potential had relaxed with the molecule held together, which is no minimum, and which r²SCAN+rVV10 at 400 eV puts about 3.2 eV over the free gas. ", "over_the_free_gas_and_the_bare_film_eV": {"products": {"r²SCAN+rVV10": 0.99, "r²SCAN": 1.47, "rev-vdW-DF2": 1.42, "PBE0-D3(BJ)": 0.89}}, "r²SCAN+rVV10": {"zero-point_energies_to_add_eV": {"products": 0.17}, "bare_film": {"M's_neighbours_Å": "O 1.93, O 1.96, O 2.01, O 2.07", "X's_neighbours_Å": "Zn 2.01, In 2.14, Zn 2.16, In 2.19", "angles_at_X_from_M_degrees": [107, 118, 127], "distances_Å": {"M–X": 2.01}, "Bader_charges": {"M": 1.27, "X": -1.28}, "gap_at_Γ_eV": {"r²SCAN+rVV10": 1.49, "PBE0-D3(BJ)": 3.42}}, "products": {"distances_Å": {"M–X": 2.87, "M–Y": 2.86, "Y–H": 2.12, "X–H": 0.97}, "Bader_charges": {"M": 1.28, "X": -1.31, "Y": -0.59, "H": 0.59}, "Y's_neighbours_Å": "In 2.62, In 2.85, Zn 2.86", "other_bonds_changed": {"made": {"Ga–O(X)": 1, "In–Br(Y)": 2, "In–O(X)": 1, "In–O": 1, "O–Zn": 1, "O–Zn(M)": 1}, "parted": {"In–O(X)": 1}}, "gap_at_Γ_eV": {"r²SCAN+rVV10": 1.4, "PBE0-D3(BJ)": 3.18}}, "atoms_about_M_in_the_products_Å": "Zn(M) 0.00 0.00 0.00; O -1.24 -1.23 -0.90; O 1.48 0.29 1.33; O 0.95 1.07 -1.49; O -1.49 1.41 -0.37; H(H) -1.20 0.75 2.05; Br(Y) -2.00 -1.18 1.67; O(X) -0.71 1.55 2.31; O 1.08 -1.99 -1.79; O 1.32 -2.35 1.06; Ga -0.65 1.83 -2.15; In 2.31 1.88 -0.04; In -2.98 -0.04 -0.75; In -1.21 3.20 0.61; Ga 1.15 0.93 3.16; O 0.24 -0.64 3.92; In -1.88 -1.15 4.28; O -0.96 -3.07 3.69; O -1.60 3.96 2.51; O 0.53 2.31 4.36; In -1.50 2.57 4.16; O -4.04 -1.52 3.68", "rates": {"25 °C": {"free_energy_of_reaction_eV": 1.62}, "400 °C": {"free_energy_of_reaction_eV": 2.21}, "900 °C": {"free_energy_of_reaction_eV": 2.98}}}}, {"cell": 2, "atoms_M_and_X": [95, 36], "chosen_for": "being typical", "outcome": "Once put beside the bond, the molecule falls apart with no barrier. It was let go from a structure that the potential had relaxed with the molecule held together, which is no minimum, and which r²SCAN+rVV10 at 400 eV puts about 3.4 eV over the free gas. M and X stay bonded in the products.", "over_the_free_gas_and_the_bare_film_eV": {"products": {"r²SCAN+rVV10": 1.08, "r²SCAN": 1.55, "rev-vdW-DF2": 1.46, "PBE0-D3(BJ)": 0.93}}, "r²SCAN+rVV10": {"zero-point_energies_to_add_eV": {"products": 0.17}, "bare_film": {"M's_neighbours_Å": "O 1.92, O 1.96, O 1.98, O 2.01", "X's_neighbours_Å": "Zn 1.98, Zn 2.03, Zn 2.08, In 2.09", "angles_at_X_from_M_degrees": [86, 109, 114], "distances_Å": {"M–X": 1.98}, "Bader_charges": {"M": 1.28, "X": -1.26}, "gap_at_Γ_eV": {"r²SCAN+rVV10": 1.32, "PBE0-D3(BJ)": 3.24}}, "products": {"distances_Å": {"M–X": 2.16, "M–Y": 2.43, "Y–H": 2.58, "X–H": 1.0}, "Bader_charges": {"M": 1.27, "X": -1.3, "Y": -0.58, "H": 0.64}, "Y's_neighbours_Å": "Zn 2.43, Zn 2.51, Ga 3.02, In 3.27", "other_bonds_changed": {"made": {"In–O": 4, "O–Zn": 2, "Zn–Br(Y)": 1}, "parted": {"In–O": 2, "O(X)–Zn": 1, "O–Zn": 3}}, "gap_at_Γ_eV": {"r²SCAN+rVV10": 1.27, "PBE0-D3(BJ)": 3.11}}, "atoms_about_M_in_the_products_Å": "Zn(M) 0.00 0.00 0.00; O 0.90 -0.45 -1.68; O -1.15 1.48 0.64; O(X) -0.35 -2.13 0.05; O 1.92 1.17 0.21; Br(Y) 0.58 -0.49 2.31; H(H) 0.06 -2.56 0.86; Zn 1.30 -2.34 -1.18; Zn 0.38 2.84 0.75; O -2.69 -0.82 1.21; Zn 2.42 1.21 2.09; O -2.37 -1.70 -2.02; In -2.40 -2.64 -0.06; O 0.96 -3.55 1.87; Zn 2.78 -2.53 2.04; O 1.01 -4.43 -0.83; O 2.05 -2.39 3.87; O 0.41 0.48 5.02; Zn 0.36 -3.49 3.67; Ga 0.93 -5.05 0.90", "rates": {"25 °C": {"free_energy_of_reaction_eV": 1.72}, "400 °C": {"free_energy_of_reaction_eV": 2.33}, "900 °C": {"free_energy_of_reaction_eV": 3.12}}}, "doubts": ["Some of these results are doubtful; see the notes after them."], "notes_on_the_results": {"doubts": ["With the gas taken from the path's start, the film relaxes to a form 0.34 eV over its first, so energies over the bare film may be too high by as much."]}}, {"cell": 3, "atoms_M_and_X": [96, 42], "chosen_for": "being typical", "outcome": "With the bond already open, the molecule falls apart. It was let go from a structure that the potential had relaxed with the molecule held together, which is no minimum, and which r²SCAN+rVV10 at 400 eV puts about 3.3 eV over the free gas. ", "over_the_free_gas_and_the_bare_film_eV": {"products": {"r²SCAN+rVV10": 0.91, "r²SCAN": 1.38, "rev-vdW-DF2": 1.25, "PBE0-D3(BJ)": 0.85}}, "r²SCAN+rVV10": {"zero-point_energies_to_add_eV": {"products": 0.19}, "bare_film": {"M's_neighbours_Å": "O 1.97, O 1.97, O 1.98, O 2.11", "X's_neighbours_Å": "Zn 1.97, Ga 2.03, In 2.22, In 2.29", "angles_at_X_from_M_degrees": [104, 106, 112], "distances_Å": {"M–X": 1.97}, "Bader_charges": {"M": 1.29, "X": -1.28}, "gap_at_Γ_eV": {"r²SCAN+rVV10": 1.43, "PBE0-D3(BJ)": 3.34}}, "products": {"distances_Å": {"M–X": 3.5, "M–Y": 2.7, "Y–H": 2.71, "X–H": 1.0}, "Bader_charges": {"M": 1.25, "X": -1.33, "Y": -0.56, "H": 0.64}, "Y's_neighbours_Å": "In 2.53, In 2.68, Zn 2.70", "other_bonds_changed": {"made": {"In–Br(Y)": 2, "In–O(X)": 1, "O(X)–Zn": 1, "O–Zn(M)": 1}, "parted": {"In–O(X)": 2, "O–Zn(M)": 1}}, "gap_at_Γ_eV": {"r²SCAN+rVV10": 1.46, "PBE0-D3(BJ)": 3.35}}, "atoms_about_M_in_the_products_Å": "Zn(M) 0.00 0.00 0.00; O -1.16 -1.47 -0.06; O 1.56 1.11 0.25; O -1.48 1.34 -0.65; H(H) -0.71 -2.20 1.19; Br(Y) 0.49 -0.26 2.64; Zn 0.34 -2.69 -0.74; Zn -0.15 2.24 -1.83; O 1.81 -2.43 0.52; O(X) -0.58 -2.86 1.93; In -2.99 -1.31 1.60; In -0.90 1.59 3.68; O -0.20 -4.42 0.01; O -2.46 -1.70 3.56; O -3.17 -3.34 0.65; In 1.22 -4.16 1.71; Ga -0.92 -2.75 3.79; In 2.49 -1.34 4.05; O 1.11 -3.06 3.74; Zn -1.72 -4.48 1.37; O -1.65 -4.51 3.41", "rates": {"25 °C": {"free_energy_of_reaction_eV": 1.57}, "400 °C": {"free_energy_of_reaction_eV": 2.21}, "900 °C": {"free_energy_of_reaction_eV": 3.05}}}, "doubts": ["Some of these results are doubtful; see the notes after them."], "notes_on_the_results": {"doubts": ["With the gas taken from the path's start, the film relaxes to a form 1.16 eV over its first, so energies over the bare film may be too high by as much."]}}, {"cell": 3, "atoms_M_and_X": [96, 89], "chosen_for": "low products", "outcome": "Once put beside the bond, the molecule falls apart with no barrier. It was let go from a structure that the potential had relaxed with the molecule held together, which is no minimum, and which r²SCAN+rVV10 at 400 eV puts about 1.2 eV over the free gas. M and X stay bonded in the products.", "over_the_free_gas_and_the_bare_film_eV": {"products": {"r²SCAN+rVV10": -0.96, "r²SCAN": -0.49, "rev-vdW-DF2": -0.65, "PBE0-D3(BJ)": -1.07}}, "r²SCAN+rVV10": {"zero-point_energies_to_add_eV": {"products": 0.18}, "bare_film": {"M's_neighbours_Å": "O 1.97, O 1.97, O 1.98, O 2.11", "X's_neighbours_Å": "Zn 1.96, Zn 1.97, In 2.18, In 2.55", "angles_at_X_from_M_degrees": [84, 113, 166], "distances_Å": {"M–X": 1.97}, "Bader_charges": {"M": 1.29, "X": -1.28}, "gap_at_Γ_eV": {"r²SCAN+rVV10": 1.43, "PBE0-D3(BJ)": 3.34}}, "products": {"distances_Å": {"M–X": 2.13, "M–Y": 2.72, "Y–H": 2.96, "X–H": 0.99}, "Bader_charges": {"M": 1.29, "X": -1.32, "Y": -0.62, "H": 0.64}, "Y's_neighbours_Å": "Zn 2.59, Zn 2.72, Ga 2.88, In 3.08", "other_bonds_changed": {"made": {"Zn–Br(Y)": 1}}, "gap_at_Γ_eV": {"r²SCAN+rVV10": 1.37, "PBE0-D3(BJ)": 3.12}}, "atoms_about_M_in_the_products_Å": "Zn(M) 0.00 0.00 0.00; O -0.57 -0.06 1.88; O 0.77 1.82 0.33; O 0.83 -1.72 -0.62; O(X) -1.80 -0.53 -1.01; H(H) -1.94 0.32 -1.50; O 2.55 -0.17 0.78; Br(Y) 0.80 1.02 -2.40; Zn -0.59 -1.85 -2.00; Ga 2.52 1.42 -0.12; O -3.18 1.36 0.99; O -2.45 1.98 -2.00; In -3.79 -0.58 0.25; Ga -2.92 2.67 -0.34; O -0.31 -1.27 -3.79; Zn -0.98 2.78 -3.05; O -4.63 -0.17 -1.66; In -3.71 -1.88 -2.68; O -3.09 -0.39 -4.16; In -4.06 1.25 -3.18; O 2.65 1.17 -4.63", "rates": {"25 °C": {"free_energy_of_reaction_eV": -0.32}, "400 °C": {"free_energy_of_reaction_eV": 0.3}, "900 °C": {"free_energy_of_reaction_eV": 1.11}}}}, {"cell": 3, "atoms_M_and_X": [99, 84], "chosen_for": "a low top", "outcome": "Once put beside the bond, the molecule falls apart with no barrier. It was let go from a structure that the potential had relaxed with the molecule held together, which is no minimum, and which r²SCAN+rVV10 at 400 eV puts about 1.0 eV over the free gas. The products' lowest form is 0.07 eV under the path's own end. M and X stay bonded in the products.", "over_the_free_gas_and_the_bare_film_eV": {"products": {"r²SCAN+rVV10": -0.39, "r²SCAN": 0.07, "rev-vdW-DF2": 0.01, "PBE0-D3(BJ)": -0.51}}, "r²SCAN+rVV10": {"zero-point_energies_to_add_eV": {"products": 0.13}, "bare_film": {"M's_neighbours_Å": "O 1.92, O 1.97, O 1.98, O 2.05", "X's_neighbours_Å": "Ga 1.84, Ga 1.87, Zn 1.92", "angles_at_X_from_M_degrees": [122, 123], "distances_Å": {"M–X": 1.92}, "Bader_charges": {"M": 1.31, "X": -1.29}, "gap_at_Γ_eV": {"r²SCAN+rVV10": 1.43, "PBE0-D3(BJ)": 3.34}}, "products": {"distances_Å": {"M–X": 2.26, "M–Y": 2.39, "Y–H": 2.95, "X–H": 1.06}, "Bader_charges": {"M": 1.25, "X": -1.32, "Y": -0.59, "H": 0.63}, "Y's_neighbours_Å": "Zn 2.39, Ga 2.82, In 3.17", "other_bonds_changed": {"made": {"Ga–O": 1, "Ga–Br(Y)": 1, "O–Zn(M)": 1}, "parted": {"O–Zn(M)": 1}}, "gap_at_Γ_eV": {"r²SCAN+rVV10": 1.44, "PBE0-D3(BJ)": 3.25}}, "atoms_about_M_in_the_products_Å": "Zn(M) 0.00 0.00 0.00; O -0.17 -1.11 -1.63; O 1.84 0.58 -0.64; O -1.29 1.53 -0.61; H(H) -0.77 -1.81 1.08; O(X) -1.63 -1.18 1.04; Br(Y) 0.48 0.59 2.26; O 0.32 -2.60 1.16; Zn 1.43 0.02 -2.49; In -1.70 0.21 -2.39; Ga -3.01 -1.80 -0.07; Ga -1.94 -0.72 2.91; O -3.06 0.70 2.16; Ga -0.66 -3.86 0.07; Ga 0.71 -2.74 2.98; O -2.41 -3.53 -0.39; O -0.47 -1.67 3.95; O -4.54 -1.77 0.90", "rates": {"25 °C": {"free_energy_of_reaction_eV": 0.19}, "400 °C": {"free_energy_of_reaction_eV": 0.81}, "900 °C": {"free_energy_of_reaction_eV": 1.61}}}, "doubts": ["Some of these results are doubtful; see the notes after them."], "notes_on_the_results": {"doubts": ["With the gas taken from the path's start, the film relaxes to a form 0.11 eV over its first, so energies over the bare film may be too high by as much."]}}, {"cell": 3, "atoms_M_and_X": [99, 87], "chosen_for": "a low top", "outcome": "With the bond already open, the molecule falls apart. It was let go from a structure that the potential had relaxed with the molecule held together, which is no minimum, and which r²SCAN+rVV10 at 400 eV puts about 1.1 eV over the free gas. ", "over_the_free_gas_and_the_bare_film_eV": {"products": {"r²SCAN+rVV10": -0.2, "r²SCAN": 0.28, "rev-vdW-DF2": 0.07, "PBE0-D3(BJ)": -0.24}}, "r²SCAN+rVV10": {"zero-point_energies_to_add_eV": {"products": 0.17}, "bare_film": {"M's_neighbours_Å": "O 1.92, O 1.97, O 1.98, O 2.05", "X's_neighbours_Å": "Ga 1.86, Ga 1.95, Zn 2.05, Zn 2.05", "angles_at_X_from_M_degrees": [99, 113, 126], "distances_Å": {"M–X": 2.05}, "Bader_charges": {"M": 1.31, "X": -1.29}, "gap_at_Γ_eV": {"r²SCAN+rVV10": 1.43, "PBE0-D3(BJ)": 3.34}}, "products": {"distances_Å": {"M–X": 3.02, "M–Y": 2.38, "Y–H": 2.25, "X–H": 0.98}, "Bader_charges": {"M": 1.24, "X": -1.3, "Y": -0.58, "H": 0.6}, "Y's_neighbours_Å": "Zn 2.38, Ga 2.88", "other_bonds_changed": {"made": {"Ga–O": 1, "O–Zn(M)": 1}}, "gap_at_Γ_eV": {"r²SCAN+rVV10": 1.32, "PBE0-D3(BJ)": 3.1}}, "atoms_about_M_in_the_products_Å": "Zn(M) 0.00 0.00 0.00; O -0.07 -1.03 -1.66; O -1.18 1.58 -0.59; O 1.96 0.61 -0.59; O -1.30 -1.48 0.97; H(H) 1.03 -1.52 1.33; Br(Y) 0.79 0.55 2.18; In -1.61 0.29 -2.40; Zn 1.55 0.11 -2.46; O(X) 0.97 -2.50 1.38; Ga -1.70 -0.77 2.78; Ga -0.60 -3.35 0.30; Ga 3.44 -0.29 0.06; O 0.70 -3.76 -0.97; O 3.46 -2.10 -0.27; Zn 2.30 -3.51 0.20; O -1.40 0.63 4.04; O -0.26 -1.63 4.00; Ga 1.02 -2.74 3.25; O -0.42 -4.87 1.32; O 2.84 -2.55 3.40; O 2.59 -4.96 1.40", "rates": {"25 °C": {"free_energy_of_reaction_eV": 0.43}, "400 °C": {"free_energy_of_reaction_eV": 1.02}, "900 °C": {"free_energy_of_reaction_eV": 1.79}}}}], "run_times": ["r²SCAN+rVV10 relaxation of the film alone, in VASP, 3 runs (105 atoms): 842 to 3,823 s each on 16 vCPUs (AMD EPYC).", "a search for the reaction's paths with the learned potential PET-MAD and D3(BJ), 3 runs (107 atoms): 3,813 to 4,774 s each on 8 vCPUs (AMD EPYC, Intel Xeon).", "r²SCAN+rVV10 search for the saddle and its two sides, in VASP, with the learned potential PET-MAD choosing the steps, 6 runs (107 atoms): 2,216 to 9,947 s each on 16 vCPUs (AMD EPYC, Intel Xeon).", "r²SCAN+rVV10 relaxation of the products, in VASP, with the learned potential PET-MAD choosing the steps, 6 runs (107 atoms): 668 to 3,193 s each on 16 vCPUs (AMD EPYC).", "single points in r²SCAN+rVV10, then rev-vdW-DF2, then r²SCAN, then PBE0-D3(BJ), in VASP, 10 runs (2 to 107 atoms): 338 to 14,026 s each on 16 vCPUs (AMD EPYC, Intel Xeon).", "r²SCAN+rVV10 vibrations of the reacting atoms, by finite differences, in VASP, 12 runs (105 to 107 atoms): 2,424 to 5,241 s each on 16 vCPUs (AMD EPYC, Intel Xeon).", "r²SCAN+rVV10 single points with no spin, opposed spins and as a triplet, in VASP, 6 runs (107 atoms): 2,752 to 6,184 s each on 16 vCPUs (AMD EPYC, Intel Xeon).", "r²SCAN+rVV10 relaxation of the film once the gas is taken out, in VASP, with the learned potential PET-MAD choosing the steps, 6 runs (105 atoms): 1,183 to 8,003 s each on 16 vCPUs (AMD EPYC, Intel Xeon).", "r²SCAN+rVV10 relaxation and vibrations of the free gas, in VASP (2 atoms): 370 s on 16 vCPUs (AMD EPYC)."]}